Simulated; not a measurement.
{"formula": "MoSeS", "space_group": "P-3m1", "property": "point defect", "of": {"defect": "Se vacancy"}, "method": {"name": "HSE06 supercell at one k-point, with the atoms held where r²SCAN+rVV10 left them after a search in PBEsol, and corrected for its size", "program": "VASP 6.6.1, with our DFT code for the band gap and the permittivities, and pydefect 0.10.1 for the correction", "known_error": "Seven anion vacancies' levels were 0.5 eV from measured ones on average."}, "notes": ["Charges from +2 to −2 were calculated, in a supercell of 54 atoms whose images lie 9.7 Å apart. There, at one mean-value k-point, away from Γ, VASP relaxed nine defect structures with PBEsol, and then, with r²SCAN+rVV10, the best at each charge that the defect held. A relaxation stops, often at its first step in the second functional, once it is predicted to gain under 4 meV more in the first or 8 meV in the second, and that gain is counted. One that runs out of steps may have up to 50 meV left. The size correction (after Kumagai and Oba) uses a static permittivity of 6.3 to 15.8 by axis."], "caution": "The crystal's structure or ground state is in some doubt; see the notes after the results.", "structure": {"cell": {"a": 3.238, "c": 12.775}, "sites": [["Mo", "2d", "1/3", "2/3", 0.2401], ["Se", "2d", "1/3", "2/3", 0.6276], ["S", "2d", "1/3", "2/3", 0.8791]], "relaxed_in": "r²SCAN+rVV10", "starting_structure": "a calculated one from the Open Quantum Materials Database"}, "values": {"host_band_gap_eV": 1.26, "stable_charges": [0, -1], "transition_levels": [{"charges": "0/-1", "above_valence_band_eV": 0.77, "below_conduction_band_eV": 0.49}]}, "ground_state": {"method": "r²SCAN+rVV10", "program": "our DFT code", "energy_above_hull_meV_per_atom": 10, "magnetic_order": "none"}, "notes_on_the_results": {"notes": ["VASP then ran HSE06 on three of the defect's structures and on the perfect cell, with the atoms held. Those are the states that were stable in r²SCAN or might become so, and the hybrid hasn't tested any other charge. The valence-band top is the perfect cell's highest level, moved by r²SCAN's step from its k-point to the true top, and the gap of 1.3 eV is HSE06's by our DFT code.", "As the Fermi level rises through the gap, the defect's charge goes from 0 to −1. (0/−1) lies 0.77 eV above the valence-band top and 0.49 eV below the conduction-band bottom. No positive state was found to be stable in the gap.", "Counting from the valence-band top, the study from r²SCAN+rVV10's energies, in the same gap, has (0/−1) at 0.81 eV.", "At a charge of 0, its 3 nearest Mo (at first 2.52 Å away) move about 0.05 Å inwards. At a charge of −1, with one unpaired electron and 84% of the atoms' spin on three Mo, its 3 nearest Mo (at first 2.52 Å away) move by under 0.05 Å on average.", "The remaining notes are on the crystal's structure and ground state.", "At its size, the gap in r²SCAN+rVV10 is typically 20 to 40% too narrow, by our tests, and can be under half the real one."]}, "run_times": {"this_property": ["Our DFT code, r²SCAN single point, 2 runs (6 atoms): 5 s (98 k-points) and 9 s (432 k-points) on 4 vCPUs.", "Our DFT code, r²SCAN single point with band energies, 3 runs (6 atoms, 225 k-points): from 5 s (bands at 21 k-points) to 13 s (bands at 179 k-points) on 4 vCPUs (AMD EPYC), summing to 26 s.", "Our DFT code, HSE06 single point with band energies (6 atoms, 225 k-points, bands at 1 k-point): 59 s on 16 vCPUs (AMD EPYC).", "Our DFT code, HSE06 single point (6 atoms, 225 k-points): 38 s on 16 vCPUs (AMD EPYC).", "Our DFT code, r²SCAN single point with band energies (6 atoms, 225 k-points, bands at 4 k-points): 6 s on 4 vCPUs (AMD EPYC).", "Our DFT code, r²SCAN DFPT Γ-point phonons, permittivity and Born charges with their ground state (6 atoms, 225 k-points, further k-points of its own for the field's response): 25 s on 16 vCPUs (AMD EPYC).", "pydefect, finite-size charge corrections, 11 runs: 2 to 3 s each on 4 vCPUs, summing to 28 s.", "Its runs, timed or not, include those on the perfect crystal, and the semilocal search for the defect's structures."]}}